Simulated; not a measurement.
{"formula": "EuAg", "space_group": "Pnma", "property": "plasma frequency and Fermi velocity", "method": {"name": "r²SCAN", "program": "The DFT code and BoltzTraP2 26.3.1", "known_error": "In our tests on 28 metals, its plasma frequencies missed the measured ones by 13% in the median and were mostly too high, most of all in the magnets Fe and FeSn, at 1.7 and 2.6 times the measured."}, "notes": ["BoltzTraP2 interpolated the bands from 408 irreducible k-points. The sums over the Fermi surface are at 300 K, without spin–orbit coupling. The plasma frequency is Drude's, unscreened. All electrons are taken to have one mean free path λ, which isn't calculated. Correlations that make electrons heavier are left out.", "These are the figures of the magnetic order that is given, and can change much with that order.", "The remaining notes are on the crystal's structure and ground state.", "r²SCAN puts Eu's filled 4f levels too high, which narrows the gap of a compound of divalent Eu or closes it, and its volume can be 5% too small.", "r²SCAN can choose the wrong magnetic order in a metal."], "values": {"plasma_frequency_eV": 3.03, "rms_fermi_velocity_1e5_m_per_s": 3.82, "resistivity_times_mean_free_path_1e-16_ohm_m2": 23.0, "lowest_plasma_frequency_eV": 2.79, "highest_plasma_frequency_eV": 3.34, "resistivity_times_mean_free_path_along_best_axis_1e-16_ohm_m2": 18.4, "resistivity_times_mean_free_path_along_worst_axis_1e-16_ohm_m2": 27.8, "spin_polarisation_of_current_percent": -24}, "structure": {"cell": {"a": 7.97, "b": 4.714, "c": 6.145}, "sites": [["Eu", "4c", 0.1792, 0.25, 0.1317], ["Ag", "4c", 0.0359, 0.25, 0.6267]], "relaxed_in": "r²SCAN", "starting_structure": "a measured one from the Crystallography Open Database"}, "ground_state": {"method": "r²SCAN", "program": "dft", "energy_above_hull_meV_per_atom": 0, "magnetic_order": "ferromagnetic"}, "notes_on_the_results": {"notes": ["The plasma frequency is 3.34 eV along b, 2.94 along a and 2.79 along c, with a root mean square of 3.03.", "The resistivity times λ is 18.4 × 10⁻¹⁶ Ω m² along b, 25.0 along a and 27.8 along c, with a harmonic mean of 23.0.", "The mean plasma frequency is 1.87 eV for the majority spin and 2.39 eV for the minority spin, which add in squares. In these sums the two spins have 0.46 and 0.23 states per eV and atom, with root-mean-square velocities of 2.89 and 5.20 × 10⁵ m/s. With one relaxation time, the current's spin polarisation is 24%, in favour of the minority spin."]}, "run_times": {"this_property": ["r²SCAN single point with band energies, 6 runs (8 atoms, 384 k-points, spin-polarised): from 25 s (bands at 69 k-points) to 38 s (bands at 320 k-points) on 16 vCPUs (AMD EPYC), summing to 3.1 min.", "BoltzTraP2, band interpolation and Boltzmann transport, 3 runs (8 atoms, 36 bands): from 17 s (69 irreducible k-points) to 20 s (408 irreducible k-points) on 4 vCPUs (Intel Xeon), summing to 55 s.", "Together these used 54 vCPU-minutes."]}}